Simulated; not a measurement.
{"material": "amorphous Si₃₈Se₆₂", "family": "infrared chalcogenide glasses", "design": {"base": "Se", "second": "Si", "second_percent": 38, "third": null, "third_percent": 0, "fourth": null, "fourth_percent": 0}, "nominal_atomic_percent": {"Se": 62.0, "Si": 38.0}, "method": "One cell of this glass, which learned potentials quenched from the melt and DFT then relaxed. One cell's values scatter about the glass's. The melts were cooled under a load, which was chosen to bring six trial glasses near their measured densities. So fast a quench leaves more disorder than a real glass has, and the composition may really crystallise or unmix. VASP then calculated the cells in r²SCAN+rVV10 at one k-point, without spin. A cell counts as relaxed if no force is over 0.15 eV/Å. A learned potential proposes how the ions follow a strain or a field, and directions in which it slides are pinned. That can leave one cell's modulus a fifth too high. The moduli are Voigt's averages, an upper bound. Neighbours are counted within 0.4 Å of the sum of their covalent radii but not across four-membered rings, and their means are over the atoms. The mean bond length averages each kind of bond's median. The formation energy is from the elements' crystals and molecules, whose runs had their own cutoff and k-meshes, with no correction. The electrons' responses are plain r²SCAN's. The spectrum is of independent electrons on a finer mesh, with the empty bands raised by HSE06's shift. Tauc's line is fitted where α is 100,000 to 400,000 per cm. The index is at 1550 nm, from that spectrum alone. The index leaves out the defects' absorption, below the Tauc gap or under 0.25 eV in r²SCAN. A nearly gapless cell's index can be a fifth from the others'.", "check_against_measurements": {"summary": "Against measurements on chalcogenide films and glasses, this method's mean error, and its root-mean-square error in a change, were: density 3% low and 4% (32 cases, and 1 with no value); Young's modulus 14% low and 20% (32 cases); index 7% high and 11% (18 cases); dielectric constant κ 4% high and 24% (8 cases, and 2 with no value); Tauc gap 22% low and 29% (27 cases). Over amorphous materials of all sorts, they were 1% high and 2% for 50 bond lengths, and 1% high and 13% for 53 coordination numbers. Between like materials the Tauc gap did no better than predicting no change. There were too few cases to judge dielectric constant κ. No formation energy or thermal conductivity was compared.", "properties": {"density": {"bar": "met", "least_change_taken_as_resolved": "10%"}, "Young's modulus": {"bar": "missed, with an error in a change of 20%, against a bar of 13% and 44% for predicting no change", "least_change_taken_as_resolved": "22%"}, "refractive index": {"bar": "missed, with an error in a change of 11%, against a bar of 3.5% and 22% for predicting no change", "least_change_taken_as_resolved": "13%"}, "mean bond length": {"bar": "missed, with an error in a change of 2.7% among films, against a bar of 2% and 22% for predicting no change", "least_change_taken_as_resolved": "4%"}, "mean coordination number": {"bar": "missed, with an error in a change of 13% (15% among films), against a bar of 10% and 69% for predicting no change", "least_change_taken_as_resolved": "17%"}}, "failed": {"Tauc gap, between like materials": "an error in a change of 29%, against a bar of 9% and 24% for predicting no change"}}, "atoms_in_the_cell": {"Se": 62, "Si": 38}, "density_g_per_cm3": 3.157, "youngs_modulus_gpa": 17.649, "mean_coordination": 2.76, "mean_bond_length_angstrom": 2.294, "formation_energy_ev_per_atom": -0.352, "static_dielectric_constant": 6.137, "refractive_index": 2.159, "tauc_gap_ev": 2.458, "bulk_modulus_gpa": 11.899, "shear_modulus_gpa": 7.044, "electronic_dielectric_constant": 4.705, "hse06_gap_between_levels_at_gamma_ev": 1.883, "failures": [], "structure_from_the_learned_potential": {"cubic_cell_side_angstrom": 14.668, "positions_angstrom": {"Se": [[4.521, 8.216, 9.591], [13.058, 8.724, 7.352], [3.848, 14.252, 7.016], [9.432, 10.406, 13.664], [0.236, 5.528, 6.964], [11.162, 5.559, 6.439], [5.552, 3.39, 2.637], [5.886, 2.676, 6.225], [8.844, 2.334, 4.427], [9.555, 2.073, 0.441], [2.451, 14.557, 9.993], [13.133, 6.88, 3.934], [7.476, 4.436, 10.21], [11.079, 8.082, 10.622], [10.448, 11.288, 7.951], [1.571, 5.866, 1.771], [0.501, 3.003, 11.082], [4.846, 14.231, 13.456], [9.316, 1.148, 9.519], [7.231, 4.957, 0.209], [7.441, 1.758, 12.716], [1.91, 9.693, 1.064], [9.64, 9.102, 5.361], [5.742, 10.695, 0.003], [8.597, 11.798, 2.126], [11.459, 14.313, 3.539], [13.46, 1.344, 1.198], [3.633, 2.861, 12.127], [1.906, 6.994, 12.939], [13.09, 2.964, 4.587], [11.667, 9.723, 1.78], [12.296, 3.018, 9.085], [6.392, 14.478, 3.621], [2.244, 2.776, 4.558], [7.984, 8.162, 1.684], [0.74, 13.809, 4.787], [11.315, 13.286, 14.51], [2.477, 10.667, 11.891], [11.796, 1.903, 12.45], [0.234, 1.142, 7.545], [0.367, 8.015, 10.024], [6.046, 11.064, 10.862], [13.712, 9.454, 12.931], [5.752, 0.859, 9.853], [3.208, 13.275, 1.559], [2.176, 8.73, 6.648], [4.672, 7.173, 0.464], [13.362, 14.184, 10.528], [3.058, 3.332, 8.152], [7.314, 7.838, 12.571], [13.05, 5.659, 12.193], [3.73, 11.406, 4.719], [3.951, 5.887, 5.739], [12.749, 11.492, 4.96], [6.625, 10.851, 7.168], [1.165, 14.602, 13.328], [10.447, 5.126, 2.641], [8.165, 8.307, 8.901], [0.32, 11.896, 8.201], [10.5, 6.681, 14.214], [14.345, 12.452, 1.687], [2.578, 2.336, 0.854]], "Si": [[13.268, 1.813, 10.742], [0.293, 11.887, 5.883], [10.012, 2.882, 2.516], [10.638, 2.659, 10.617], [4.45, 9.516, 11.506], [3.818, 3.612, 5.986], [2.44, 7.551, 0.422], [10.397, 11.429, 0.765], [13.21, 7.805, 11.4], [8.63, 3.664, 13.696], [12.602, 13.939, 1.594], [11.455, 10.012, 6.361], [3.009, 13.569, 4.976], [1.792, 6.694, 5.671], [4.128, 14.581, 3.23], [3.659, 2.141, 2.838], [13.099, 6.732, 6.285], [8.688, 9.888, 7.341], [11.865, 4.845, 4.373], [9.402, 4.425, 11.524], [12.018, 1.777, 2.923], [2.48, 1.152, 7.934], [7.86, 10.214, 0.649], [7.533, 2.158, 10.404], [0.277, 14.052, 8.951], [1.764, 10.279, 5.02], [5.227, 1.264, 12.045], [0.832, 7.074, 3.533], [1.049, 8.895, 12.024], [10.846, 6.258, 11.996], [13.479, 10.639, 2.726], [8.262, 6.966, 14.437], [3.001, 0.244, 0.02], [6.282, 9.617, 9.108], [5.401, 8.704, 13.538], [0.809, 9.372, 3.056], [6.602, 2.042, 4.127], [1.901, 1.4, 11.748]]}}, "structure_relaxed_by_dft": {"cubic_cell_side_angstrom": 14.638, "positions_angstrom": {"Se": [[4.575, 8.126, 9.567], [13.147, 8.682, 7.235], [3.854, 14.176, 7.002], [9.411, 10.375, 13.582], [0.336, 5.565, 6.897], [11.256, 5.495, 6.501], [5.464, 3.431, 2.674], [5.852, 2.609, 6.335], [8.772, 2.374, 4.562], [9.331, 1.905, 0.689], [2.294, 14.206, 9.893], [13.142, 6.798, 3.837], [7.418, 4.629, 10.657], [11.13, 7.877, 10.484], [10.499, 11.194, 7.854], [1.543, 5.92, 1.664], [0.531, 2.726, 11.188], [4.878, 0.519, 13.685], [8.916, 1.459, 9.261], [7.271, 4.875, 0.165], [7.744, 1.556, 12.72], [1.804, 9.699, 0.898], [9.704, 8.996, 5.288], [5.747, 10.724, 14.538], [8.582, 11.713, 2.099], [11.437, 14.309, 3.533], [13.271, 1.404, 1.108], [3.952, 4.096, 12.387], [2.025, 7.007, 12.779], [13.053, 3.05, 4.512], [11.711, 9.684, 1.677], [12.25, 2.828, 9.106], [6.359, 14.523, 3.631], [2.236, 2.818, 4.662], [7.948, 8.119, 1.628], [0.774, 13.746, 4.741], [11.253, 13.243, 14.476], [2.513, 10.665, 11.752], [11.583, 1.633, 12.351], [0.144, 0.972, 7.495], [0.41, 7.985, 9.911], [6.075, 11.013, 10.764], [13.712, 9.399, 12.817], [5.352, 1.28, 10.127], [3.309, 13.25, 1.552], [2.29, 8.763, 6.637], [4.694, 7.214, 0.433], [13.217, 13.952, 10.466], [2.871, 3.179, 8.255], [7.331, 7.85, 12.52], [13.136, 5.598, 12.21], [3.802, 11.406, 4.703], [4.031, 5.817, 6.173], [12.746, 11.458, 4.846], [6.681, 10.784, 7.103], [1.197, 14.313, 13.362], [10.27, 5.124, 2.664], [8.18, 8.209, 8.792], [0.147, 11.693, 8.092], [10.528, 6.794, 14.157], [14.327, 12.482, 1.654], [2.166, 2.288, 1.088]], "Si": [[13.219, 1.614, 10.772], [0.302, 11.79, 5.789], [9.915, 2.886, 2.627], [10.477, 2.542, 10.526], [4.471, 9.486, 11.43], [3.783, 3.564, 6.18], [2.443, 7.54, 0.333], [10.396, 11.356, 0.729], [13.253, 7.711, 11.305], [8.644, 3.412, 13.705], [12.552, 13.934, 1.568], [11.524, 9.93, 6.263], [3.033, 13.542, 4.963], [1.941, 6.702, 5.631], [4.114, 14.595, 3.206], [3.548, 2.195, 2.868], [13.156, 6.695, 6.115], [8.741, 9.801, 7.247], [11.817, 4.993, 4.326], [9.472, 4.338, 11.652], [11.959, 1.831, 2.945], [2.381, 0.983, 7.962], [7.83, 10.172, 0.588], [7.285, 2.319, 10.632], [0.154, 13.832, 8.885], [1.842, 10.228, 4.931], [4.142, 2.001, 12.039], [2.168, 7.334, 3.397], [1.093, 8.88, 11.913], [10.925, 6.156, 12.007], [13.543, 10.578, 2.643], [8.263, 6.885, 14.368], [2.918, 0.336, 0.113], [6.319, 9.536, 9.035], [5.408, 8.685, 13.474], [0.903, 9.24, 3.005], [6.535, 2.108, 4.194], [1.978, 1.065, 11.721]]}}, "run_times": ["melt and quench on a learned NEP in LAMMPS, and an anneal on PET-MAD-S 1.6, 6 runs (100 atoms): 1,225 to 1,322 s each on 4 vCPUs (AMD EPYC).", "r²SCAN+rVV10 relaxation in VASP, 6 runs (100 atoms): 233 to 1,842 s each on 16 vCPUs (AMD EPYC, Intel Xeon).", "r²SCAN response to a field in VASP, 4 runs (100 atoms): 773 to 1,692 s each on 16 vCPUs (AMD EPYC, Intel Xeon).", "r²SCAN+rVV10 force constants in VASP, 4 runs (100 atoms): 487 to 758 s each on 16 vCPUs (AMD EPYC).", "r²SCAN+rVV10 elastic constants in VASP, 6 runs (100 atoms): 704 to 1,071 s each on 16 vCPUs (AMD EPYC, Intel Xeon).", "HSE06 levels in VASP, 4 runs (100 atoms): 119 to 158 s each on 16 vCPUs (AMD EPYC, Intel Xeon).", "r²SCAN optical spectrum in VASP, 4 runs (100 atoms): 361 to 708 s each on 16 vCPUs (AMD EPYC)."]}